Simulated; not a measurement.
{"formula": "C24H40O2", "space_group": "P-1", "property": "electric field gradients and quadrupole couplings", "method": {"name": "r²SCAN+rVV10", "program": "dft", "known_error": "In our tests on 74 crystals, 83 quadrupole couplings of various elements lay typically 10% from the measured ones, and within 25% four times in five, though small ones can be far off."}, "notes": ["The gradients are for atoms at rest. Vzz is the tensor's principal value of largest size. A coupling is the size of eQVzz/h, for the isotope's tabulated quadrupole moment Q (Stone, IAEA, INDC(NDS)-0833, 2021). A site's number counts its element's sites in the structure's order.", "Our tests had no ²H. Where water or a CH₃, NH₃ or NH₄ group turns, a measured coupling is an average, and can be far smaller.", "The remaining notes are on the crystal's structure and ground state.", "In a crystal of molecules, the gap in r²SCAN+rVV10 was typically 35 to 45% narrower than by G₀W₀ in our tests."], "caution": "Some of these results are doubtful; see the notes after them.", "structure": {"cell": {"a": 5.653, "b": 9.125, "c": 10.093, "alpha": 97.13, "beta": 96.29, "gamma": 100.02}, "sites": [["C", "2i", 0.0115, 0.2793, 0.1384], ["C", "2i", 0.0634, 0.5695, 0.8863], ["C", "2i", 0.0834, 0.8613, 0.3873], ["C", "2i", 0.1187, 0.4755, 0.7575], ["C", "2i", 0.1145, 0.6335, 0.2333], ["C", "2i", 0.1278, 0.2128, 0.0204], ["C", "2i", 0.1326, 0.5635, 0.1104], ["C", "2i", 0.2147, 0.8311, 0.8425], ["C", "2i", 0.199, 0.3002, 0.2644], ["C", "2i", 0.2551, 0.7646, 0.3303], ["C", "2i", 0.3871, 0.7047, 0.4475], ["C", "2i", 0.4409, 0.8604, 0.2616], ["H", "2i", 0.0134, 0.0919, 0.6919], ["H", "2i", -0.0005, 0.1802, 0.9284], ["H", "2i", 0.051, 0.204, 0.5621], ["H", "2i", 0.1351, 0.5314, 0.6682], ["H", "2i", 0.1351, 0.3472, 0.3557], ["H", "2i", 0.1674, 0.9397, 0.8284], ["H", "2i", 0.1861, 0.9549, 0.461], ["H", "2i", 0.1917, 0.1121, 0.0459], ["H", "2i", 0.2804, 0.4278, 0.7806], ["H", "2i", 0.2382, 0.1899, 0.2798], ["H", "2i", 0.2935, 0.7906, 0.754], ["H", "2i", 0.2838, 0.2921, 0.0005], ["H", "2i", 0.2584, 0.6337, 0.497], ["H", "2i", 0.3533, 0.8487, 0.9301], ["H", "2i", 0.3687, 0.3722, 0.2525], ["H", "2i", 0.3532, 0.9118, 0.1824], ["H", "2i", 0.439, 0.2067, 0.7842], ["H", "2i", 0.4853, 0.7982, 0.5228], ["H", "2i", 0.4477, 0.0491, 0.6647], ["H", "2i", 0.5165, 0.6377, 0.4124], ["O", "2i", 0.2507, 0.5967, 1.0046]], "relaxed_in": "r²SCAN+rVV10", "starting_structure": "a measured one from the Crystallography Open Database"}, "values": {"sites": {"C1": {"Vzz_1e21_V_per_m2": 0.54, "asymmetry": 0.16}, "C2": {"Vzz_1e21_V_per_m2": 4.09, "asymmetry": 0.16}, "C3": {"Vzz_1e21_V_per_m2": 0.47, "asymmetry": 0.15}, "C4": {"Vzz_1e21_V_per_m2": -0.76, "asymmetry": 0.52}, "C5": {"Vzz_1e21_V_per_m2": -1.7, "asymmetry": 0.77}, "C6": {"Vzz_1e21_V_per_m2": 0.65, "asymmetry": 0.19}, "C7": {"Vzz_1e21_V_per_m2": -2.74, "asymmetry": 0.73}, "C8": {"Vzz_1e21_V_per_m2": 0.52, "asymmetry": 0.57}, "C9": {"Vzz_1e21_V_per_m2": 0.56, "asymmetry": 0.25}, "C10": {"Vzz_1e21_V_per_m2": -0.21, "asymmetry": 0.21}, "C11": {"Vzz_1e21_V_per_m2": 0.53, "asymmetry": 0.27}, "C12": {"Vzz_1e21_V_per_m2": 0.49, "asymmetry": 0.23}, "H1": {"Vzz_1e21_V_per_m2": 2.82, "asymmetry": 0.03, "isotope": "2H", "quadrupole_coupling_size_MHz": 0.195, "highest_NQR_line_MHz": 0.147}, "H2": {"Vzz_1e21_V_per_m2": 2.87, "asymmetry": 0.03, "isotope": "2H", "quadrupole_coupling_size_MHz": 0.198, "highest_NQR_line_MHz": 0.15}, "H3": {"Vzz_1e21_V_per_m2": 2.79, "asymmetry": 0.03, "isotope": "2H", "quadrupole_coupling_size_MHz": 0.193, "highest_NQR_line_MHz": 0.146}, "H4": {"Vzz_1e21_V_per_m2": 2.79, "asymmetry": 0.01, "isotope": "2H", "quadrupole_coupling_size_MHz": 0.193, "highest_NQR_line_MHz": 0.145}, "H5": {"Vzz_1e21_V_per_m2": 2.84, "asymmetry": 0.03, "isotope": "2H", "quadrupole_coupling_size_MHz": 0.196, "highest_NQR_line_MHz": 0.149}, "H6": {"Vzz_1e21_V_per_m2": 2.83, "asymmetry": 0.03, "isotope": "2H", "quadrupole_coupling_size_MHz": 0.195, "highest_NQR_line_MHz": 0.148}, "H7": {"Vzz_1e21_V_per_m2": 2.8, "asymmetry": 0.03, "isotope": "2H", "quadrupole_coupling_size_MHz": 0.194, "highest_NQR_line_MHz": 0.147}, "H8": {"Vzz_1e21_V_per_m2": 2.8, "asymmetry": 0.03, "isotope": "2H", "quadrupole_coupling_size_MHz": 0.193, "highest_NQR_line_MHz": 0.146}, "H9": {"Vzz_1e21_V_per_m2": 2.75, "asymmetry": 0.03, "isotope": "2H", "quadrupole_coupling_size_MHz": 0.19, "highest_NQR_line_MHz": 0.144}, "H10": {"Vzz_1e21_V_per_m2": 2.79, "asymmetry": 0.04, "isotope": "2H", "quadrupole_coupling_size_MHz": 0.193, "highest_NQR_line_MHz": 0.147}, "H11": {"Vzz_1e21_V_per_m2": 2.8, "asymmetry": 0.03, "isotope": "2H", "quadrupole_coupling_size_MHz": 0.193, "highest_NQR_line_MHz": 0.147}, "H12": {"Vzz_1e21_V_per_m2": 2.72, "asymmetry": 0.03, "isotope": "2H", "quadrupole_coupling_size_MHz": 0.188, "highest_NQR_line_MHz": 0.142}, "H13": {"Vzz_1e21_V_per_m2": 2.82, "asymmetry": 0.03, "isotope": "2H", "quadrupole_coupling_size_MHz": 0.195, "highest_NQR_line_MHz": 0.148}, "H14": {"Vzz_1e21_V_per_m2": 2.8, "asymmetry": 0.02, "isotope": "2H", "quadrupole_coupling_size_MHz": 0.194, "highest_NQR_line_MHz": 0.146}, "H15": {"Vzz_1e21_V_per_m2": 2.81, "asymmetry": 0.03, "isotope": "2H", "quadrupole_coupling_size_MHz": 0.194, "highest_NQR_line_MHz": 0.147}, "H16": {"Vzz_1e21_V_per_m2": 2.81, "asymmetry": 0.03, "isotope": "2H", "quadrupole_coupling_size_MHz": 0.194, "highest_NQR_line_MHz": 0.147}, "H17": {"Vzz_1e21_V_per_m2": 2.8, "asymmetry": 0.03, "isotope": "2H", "quadrupole_coupling_size_MHz": 0.194, "highest_NQR_line_MHz": 0.147}, "H18": {"Vzz_1e21_V_per_m2": 2.79, "asymmetry": 0.03, "isotope": "2H", "quadrupole_coupling_size_MHz": 0.193, "highest_NQR_line_MHz": 0.146}, "H19": {"Vzz_1e21_V_per_m2": 2.81, "asymmetry": 0.03, "isotope": "2H", "quadrupole_coupling_size_MHz": 0.194, "highest_NQR_line_MHz": 0.147}, "H20": {"Vzz_1e21_V_per_m2": 2.81, "asymmetry": 0.02, "isotope": "2H", "quadrupole_coupling_size_MHz": 0.194, "highest_NQR_line_MHz": 0.147}, "O": {"Vzz_1e21_V_per_m2": -17.5, "asymmetry": 0.9, "Vzz_axis": "at 89° to its shortest bond (to C)", "isotope": "17O", "quadrupole_coupling_size_MHz": 10.8, "highest_NQR_line_MHz": 2.91}}}, "ground_state": {"method": "r²SCAN+rVV10", "program": "dft", "energy_above_hull_meV_per_atom": 135, "magnetic_order": "none"}, "notes_on_the_results": {"notes": ["By Löwdin's projections, O's p orbital along the axis of Vzz holds 1.84 electrons, and the two across it 1.43 each on average. These counts move charge from anions to cations, so they compare only between sites with like neighbours, and to about 0.03 electron. In our tests such counts followed large changes of a gradient, but not always those of about 10%.", "Where the asymmetry is near 1, Vzz's sign and axis say little.", "The remaining notes are on the crystal's structure and ground state.", "Its volume ends 6% smaller than in the measured structure from which it began. The calculation leaves out thermal and zero-point expansion."]}, "run_times": {"this_property": ["r²SCAN+rVV10 single point with electric field gradients (66 atoms, 84 k-points): 30 s on 16 vCPUs (AMD EPYC).", "r²SCAN+rVV10 single point (66 atoms, 84 k-points): 29 s on 16 vCPUs (AMD EPYC).", "Together these used 16 vCPU-minutes."]}}